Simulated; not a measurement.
{"material": "HfIr₃ on AlGaN₂(0001)", "family": "contacts to nitride semiconductors", "design": {"semiconductor": "AlGaN2", "face": "(0001)", "contact": "HfIr3"}, "name": "HfIr₃ on AlGaN₂(0001)", "semiconductor": "AlGaN2", "semiconductor_face": "(0001)", "contact": "HfIr3", "contact_structure": "relaxed from COD 1522740", "contact_space_group": "Pm-3m", "spin": "none, so any magnetic order is left out", "terminating_element": null, "segregated_element": null, "method": "Periodic cells of alternating semiconductor and contact, each with two interfaces and its own orientation of the contact, which takes the strain. The learned potential PET-MAD chose each cell's endings and arrangement. Our DFT code then relaxed all but the semiconductor's middle in r²SCAN (PAW, 480 eV). A barrier joins r²SCAN's Fermi level to the bulk's HSE06 band edges through the electrostatic potential in that middle, with spin–orbit coupling in the valence edge. It is the named face's, and the interface energy is the mean of that face's and the opposite one's. The interface energy is against the bulk semiconductor and the strained contact, whose strain energy is the learned potential's, at the chemical potentials given, which are in the middle of any range that is left free, and against the pure element for any added atoms. That with no reservoir has each cell at the potentials that favour it least, of those that the two crystals allow with the difference between the two mixed elements held as given. A relaxation has settled once its forces are under 0.12 eV/Å and the next step promises under 0.03 eV, or once they are under 0.35 eV/Å and two steps have gained under 0.03 eV.", "check_against_measurements": {"summary": "This method failed its comparison with measurements on such contacts. Against published electron barriers of 13 contacts on GaN and AlN, it was 1.16 eV off (root mean square), though studies of n-type and p-type layers differ by more than that among themselves. Within one study, the difference between two contacts was 1.00 eV off, which is worse than the 0.42 eV of predicting none. AlGaN₂, BN, most compounds and interface energies are unchecked. That comparison came before the search was made to favour stoichiometric faces, and a rerun of most of its cases was still worse than predicting none. The calculated gaps of GaN and AlN are 3.15 and 5.61 eV, against a measured 3.43 (Liu et al., MRS Proceedings) and 6.02 (Physical Review B 82, 075208, 2010). So these values are this method's, and aren't known to be a real contact's.", "properties": {}}, "notes": ["across this face the ordered alloy is a stack of pure planes, and each face is tried with only three of its four endings, so which parent compound's layer the contact meets, and a surplus of up to a plane, needn't be a preference", "on this polar face the barrier is rough, as the potential's slope in the semiconductor's middle is followed in a straight line to the face", "every interface is clean and at 0 K; the search lets the outer 3 to 4 Å of each crystal mix, which for a reactive metal can take up most or all of the contact, as that may be only 11 Å thick", "the search is short and can miss the lowest arrangement, and the barriers have no image lowering or band bending", "the k-mesh is shifted to leave out the zone's centre, so states at a band's very edge aren't sampled; a negative barrier means that the Fermi level lies in the band, and its size is rough", "VASP supplied the band edges' small steps from the k-mesh to the true extrema, and the spin–orbit shift", "the two mixed elements' chemical potentials differ as the energies of formation of AlN and GaN do, or as nearly as the contact allows", "in choosing the cells, any more or less N than a stoichiometric face has was priced at whichever end of the semiconductor's range of chemical potentials favours it least", "AlGaN₂ is an ordered crystal, which stands for the alloy with equal parts", "the search could add or remove outer atoms, so the element that meets the contact needn't be the one that usually ends this face"], "electron_barrier_eV": 0.7, "hole_barrier_eV": 3.49, "hse06_band_gap_eV": 4.18, "interface_energy_J_per_m2": 1.91, "interface_energy_with_no_reservoir_J_per_m2": 2.66, "values_are": "means over the cells", "cells_without_a_result": 0, "barrier_standard_error_eV": 0.19, "barrier_standard_error_is": "from the 0.27 eV by which such a contact's cells usually scatter", "chemical_potentials_against_the_elements_eV": {"Al": -2.6, "Ga": -0.65, "N": -0.65, "Hf": -1.7, "Ir": -0.57}, "cells": [{"contact_face": "(111)", "contact_strains_percent": [-2.3, -2.3], "area_angstrom2": 25.7, "formula": "Al12Ga13Hf6Ir16N23", "electron_barrier_eV": 0.8, "hole_barrier_eV": 3.39, "interface_energy_J_per_m2": 2.05, "rough_electron_barrier_at_the_opposite_face_eV": 3.36, "k_mesh": [6, 6, 1], "largest_force_eV_per_angstrom": 0.091, "relaxation_settled": true, "thickest_mixed_layer_angstrom": 0.0, "contact_atoms": 22, "contact_atoms_over_3.6_angstrom_from_the_semiconductors": 14, "structure_from_the_learned_potential": {"lattice_angstrom": [[0.0, 5.448, 0.0], [-4.718, -2.724, 0.0], [-2.337, -1.9, 34.745]], "species": ["Hf", "Ir", "Ir", "Ir", "Ir", "Ir", "Ir", "Hf", "Ga", "Ga", "N", "N", "N", "Al", "Al", "Al", "N", "N", "N", "Ga", "Ga", "Ga", "N", "N", "N", "Al", "Al", "Al", "N", "N", "N", "Ga", "Ga", "Ga", "N", "N", "N", "Al", "Al", "Al", "N", "N", "N", "Ga", "Ga", "Ga", "Al", "N", "N", "N", "Al", "Al", "N", "N", "Ga", "Ga", "Hf", "Ir", "Ir", "Hf", "Ir", "Ir", "Hf", "Ir", "Ir", "Ir", "Hf", "Ir", "Ir", "Ir"], "cartesian_positions_angstrom": [[-1.572, -0.911, -14.01], [-1.589, 1.812, -13.941], [-3.925, 0.466, -13.955], [-3.924, 3.157, -13.956], [-0.781, 0.458, -11.673], [-3.156, -0.912, -11.678], [-0.781, 3.168, -11.67], [-3.145, 1.814, -11.585], [-1.58, -0.91, -9.762], [-0.002, 1.809, -9.757], [-1.573, 4.539, -7.874], [0.001, 1.814, -7.874], [-3.145, 1.816, -7.892], [-1.624, 2.696, -7.318], [-3.142, 0.058, -7.318], [-4.669, 2.69, -7.319], [-3.147, -0.006, -5.423], [-0.007, 0.004, -5.423], [-1.568, 2.728, -5.422], [-4.719, -0.907, -4.759], [-1.573, 4.541, -4.76], [-3.146, 1.817, -4.771], [-4.718, -0.908, -2.798], [-1.573, 4.54, -2.798], [-3.145, 1.816, -2.798], [-3.145, 0.0, -2.226], [0.0, 0.0, -2.226], [-1.573, 2.724, -2.226], [-3.145, 0.0, -0.334], [0.0, 0.0, -0.334], [-1.573, 2.724, -0.334], [-4.718, -0.908, 0.334], [-1.573, 4.54, 0.334], [-3.145, 1.816, 0.334], [-4.718, -0.908, 2.3], [-1.573, 4.54, 2.3], [-3.145, 1.816, 2.3], [-3.145, 0.0, 2.872], [0.0, 0.0, 2.872], [-1.573, 2.724, 2.872], [-3.15, 0.002, 4.789], [-0.0, 0.003, 4.787], [-1.573, 2.721, 4.785], [-4.719, -0.908, 5.417], [-1.574, 4.54, 5.4], [-3.148, 1.82, 5.414], [-1.577, 2.736, 7.887], [-1.573, 4.524, 7.381], [-3.14, 1.826, 7.42], [0.0, 1.816, 7.437], [-3.11, 0.005, 7.965], [-0.026, 5.421, 7.976], [-3.1, 0.038, 9.818], [-0.128, 5.439, 9.835], [0.059, 1.867, 10.302], [-3.372, 1.857, 10.588], [-1.677, -0.255, 11.324], [-1.516, 2.632, 11.799], [-3.982, -0.084, 13.693], [-3.882, 2.641, 13.898], [-1.574, 4.044, 13.966], [-1.573, 1.209, 13.96], [-0.735, 2.634, 16.18], [-3.114, -1.446, 16.183], [-3.112, 1.272, 16.174], [-0.728, -0.087, 16.236], [-2.347, -0.086, 18.504], [-4.706, 1.267, 18.486], [-4.706, -1.442, 18.492], [-2.342, 2.636, 18.447]]}, "structure_relaxed_in_r2scan": {"lattice_angstrom": [[0.0, 5.448, 0.0], [-4.718, -2.724, 0.0], [-2.227, -1.916, 34.601]], "species": ["Hf", "Ir", "Ir", "Ir", "Ir", "Ir", "Ir", "Hf", "Ga", "Ga", "N", "N", "N", "Al", "Al", "Al", "N", "N", "N", "Ga", "Ga", "Ga", "N", "N", "N", "Al", "Al", "Al", "N", "N", "N", "Ga", "Ga", "Ga", "N", "N", "N", "Al", "Al", "Al", "N", "N", "N", "Ga", "Ga", "Ga", "Al", "N", "N", "N", "Al", "Al", "N", "N", "Ga", "Ga", "Hf", "Ir", "Ir", "Hf", "Ir", "Ir", "Hf", "Ir", "Ir", "Ir", "Hf", "Ir", "Ir", "Ir"], "cartesian_positions_angstrom": [[-1.576, -0.92, -13.983], [-1.588, 1.802, -13.962], [-3.932, 0.462, -13.98], [-3.93, 3.161, -13.972], [-0.776, 0.466, -11.688], [-3.161, -0.908, -11.679], [-0.779, 3.158, -11.676], [-3.146, 1.814, -11.656], [-1.575, -0.906, -9.775], [0.005, 1.804, -9.743], [-1.57, 4.54, -7.883], [0.002, 1.816, -7.862], [-3.143, 1.816, -7.851], [-1.623, 2.698, -7.322], [-3.14, 0.058, -7.321], [-4.667, 2.692, -7.32], [-3.143, -0.01, -5.413], [-0.008, 0.004, -5.413], [-1.564, 2.73, -5.414], [-4.717, -0.908, -4.768], [-1.572, 4.54, -4.765], [-3.144, 1.816, -4.783], [-4.718, -0.908, -2.798], [-1.573, 4.54, -2.798], [-3.145, 1.816, -2.798], [-3.145, 0.0, -2.226], [0.0, 0.0, -2.226], [-1.573, 2.724, -2.226], [-3.145, 0.0, -0.334], [0.0, 0.0, -0.334], [-1.573, 2.724, -0.334], [-4.718, -0.908, 0.334], [-1.573, 4.54, 0.334], [-3.145, 1.816, 0.334], [-4.718, -0.908, 2.3], [-1.573, 4.54, 2.3], [-3.145, 1.816, 2.3], [-3.145, 0.0, 2.872], [0.0, 0.0, 2.872], [-1.573, 2.724, 2.872], [-3.165, 0.008, 4.786], [-0.016, 0.005, 4.78], [-1.595, 2.725, 4.768], [-4.747, -0.899, 5.427], [-1.59, 4.535, 5.422], [-3.163, 1.827, 5.44], [-1.606, 2.745, 8.007], [-1.609, 4.53, 7.386], [-3.185, 1.837, 7.432], [-0.059, 1.837, 7.4], [-3.181, -0.015, 7.945], [-0.075, 5.478, 7.975], [-3.124, 0.006, 9.776], [-0.105, 5.519, 9.83], [0.428, 1.713, 10.857], [-3.315, 1.837, 10.329], [-1.632, -0.204, 11.206], [-1.591, 2.69, 11.607], [-3.884, -0.136, 13.352], [-3.804, 2.596, 13.767], [-1.488, 4.001, 13.806], [-1.493, 1.201, 13.768], [-0.626, 2.606, 16.014], [-3.01, -1.485, 16.039], [-3.005, 1.238, 16.017], [-0.64, -0.113, 16.036], [-2.237, -0.109, 18.341], [-4.597, 1.246, 18.33], [-4.596, -1.469, 18.336], [-2.237, 2.614, 18.311]]}}, {"contact_face": "(100)", "contact_strains_percent": [-2.3, -6.0], "area_angstrom2": 42.8, "formula": "Al20Ga24Hf12Ir29N44", "electron_barrier_eV": 0.6, "hole_barrier_eV": 3.59, "interface_energy_J_per_m2": 1.77, "rough_electron_barrier_at_the_opposite_face_eV": 1.77, "k_mesh": [6, 4, 1], "largest_force_eV_per_angstrom": 0.082, "relaxation_settled": true, "thickest_mixed_layer_angstrom": 0.0, "contact_atoms": 41, "contact_atoms_over_3.6_angstrom_from_the_semiconductors": 30, "structure_from_the_learned_potential": {"lattice_angstrom": [[0.0, 5.448, 0.0], [-7.864, -2.724, 0.0], [-2.618, 0.253, 37.668]], "species": ["Ir", "Ir", "Ir", "Ir", "Ir", "Ir", "Hf", "Ir", "Ir", "Hf", "Hf", "N", "N", "N", "N", "N", "Ga", "Ga", "Ga", "Ga", "Ga", "N", "N", "N", "N", "N", "Al", "Al", "Al", "Al", "Al", "N", "N", "N", "N", "N", "Ga", "Ga", "Ga", "Ga", "Ga", "N", "N", "N", "N", "N", "Al", "Al", "Al", "Al", "Al", "N", "N", "N", "N", "N", "Ga", "Ga", "Ga", "Ga", "Ga", "N", "N", "N", "N", "N", "Al", "Al", "Al", "Al", "Al", "N", "N", "N", "N", "N", "Ga", "Ga", "Ga", "Ga", "Ga", "Al", "N", "N", "N", "N", "N", "Al", "Al", "Al", "Al", "N", "N", "N", "N", "Ga", "Ga", "Ga", "Ga", "Hf", "Ir", "Ir", "Ir", "Hf", "Hf", "Ir", "Ir", "Ir", "Ir", "Ir", "Ir", "Hf", "Hf", "Hf", "Ir", "Ir", "Ir", "Ir", "Ir", "Ir", "Ir", "Ir", "Ir", "Hf", "Hf", "Hf", "Ir", "Ir", "Ir"], "cartesian_positions_angstrom": [[-3.932, -1.319, -14.628], [-3.931, 1.406, -14.628], [-6.575, 1.404, -14.577], [-1.291, 4.125, -14.574], [-1.29, 1.408, -14.566], [-6.578, -1.315, -14.568], [-7.865, -2.691, -12.618], [-5.125, 2.766, -12.613], [-2.743, 0.043, -12.611], [-2.392, 2.777, -12.557], [-5.474, 0.053, -12.561], [-1.591, 2.719, -10.562], [-6.274, -0.004, -10.565], [-4.71, 2.717, -10.532], [-3.155, -0.007, -10.53], [-0.001, 0.001, -10.478], [0.0, 1.838, -9.886], [-1.575, 4.531, -9.858], [-6.29, 1.807, -9.859], [-4.716, -0.936, -9.824], [-3.15, 1.788, -9.823], [0.0, 1.826, -7.925], [-1.579, 4.538, -7.903], [-6.285, 1.814, -7.904], [-4.715, -0.913, -7.893], [-3.149, 1.811, -7.892], [-0.0, 0.005, -7.335], [-6.296, 0.002, -7.317], [-1.568, 2.725, -7.317], [-3.142, -0.006, -7.301], [-4.723, 2.718, -7.301], [-6.293, -0.0, -5.433], [-3.147, -0.0, -5.424], [-4.72, 2.724, -5.424], [-0.001, 0.002, -5.444], [-1.573, 2.724, -5.433], [-7.864, -0.909, -4.758], [-4.721, -0.907, -4.754], [-6.296, 1.817, -4.758], [-1.57, 4.541, -4.758], [-3.144, 1.817, -4.754], [-7.864, -0.908, -2.798], [-4.718, -0.908, -2.798], [-6.291, 1.816, -2.798], [-1.573, 4.54, -2.798], [-3.145, 1.816, -2.798], [-6.291, 0.0, -2.226], [-3.145, 0.0, -2.226], [-4.718, 2.724, -2.226], [0.0, 0.0, -2.226], [-1.573, 2.724, -2.226], [-6.291, 0.0, -0.334], [-3.145, 0.0, -0.334], [-4.718, 2.724, -0.334], [0.0, 0.0, -0.334], [-1.573, 2.724, -0.334], [-7.864, -0.908, 0.334], [-4.718, -0.908, 0.334], [-6.291, 1.816, 0.334], [-1.573, 4.54, 0.334], [-3.145, 1.816, 0.334], [-7.864, -0.908, 2.3], [-4.718, -0.908, 2.3], [-6.291, 1.816, 2.3], [-1.573, 4.54, 2.3], [-3.145, 1.816, 2.3], [-6.291, 0.0, 2.872], [-3.145, 0.0, 2.872], [-4.718, 2.724, 2.872], [0.0, 0.0, 2.872], [-1.573, 2.724, 2.872], [-6.27, -0.004, 4.763], [-3.167, 0.009, 4.777], [-4.699, 2.733, 4.776], [-0.001, -0.009, 4.845], [-1.595, 2.72, 4.763], [-7.864, -0.854, 5.36], [-4.715, -0.914, 5.466], [-6.232, 1.797, 5.389], [-1.633, 4.52, 5.389], [-3.15, 1.81, 5.465], [-7.864, 2.724, 7.436], [-0.0, 1.825, 7.327], [-4.717, -0.9, 7.439], [-3.146, 1.824, 7.439], [-1.589, 4.532, 7.404], [-6.275, 1.808, 7.405], [-6.321, -0.02, 7.993], [-1.544, 2.705, 7.993], [-3.142, 0.016, 8.035], [-4.721, 2.74, 8.035], [-6.426, -0.064, 9.833], [-1.44, 2.666, 9.833], [-3.111, 0.038, 9.936], [-4.754, 2.761, 9.936], [-3.09, 1.934, 10.635], [-4.773, -0.792, 10.636], [-6.175, 1.659, 10.711], [-1.689, 4.385, 10.712], [-7.863, -0.593, 11.406], [-7.863, 2.168, 12.455], [-2.408, 2.999, 12.917], [-5.452, 0.274, 12.918], [-2.654, 0.3, 12.994], [-5.209, 3.022, 12.995], [-3.934, -1.057, 14.905], [-3.923, 1.667, 14.906], [-6.611, -1.059, 14.919], [-1.264, 4.37, 14.916], [-6.592, 1.647, 14.918], [-1.248, 1.662, 14.919], [-7.861, 0.303, 17.016], [-5.26, 3.023, 16.942], [-2.605, 0.297, 16.942], [-7.863, -2.428, 17.004], [-5.242, 0.298, 16.941], [-2.619, 3.02, 16.936], [-6.546, 1.66, 19.007], [-3.928, -1.075, 18.976], [-1.314, 1.66, 19.004], [-1.314, 4.38, 19.003], [-6.545, -1.065, 19.009], [-3.93, 1.656, 18.976], [-7.858, 0.298, 21.026], [-5.245, 3.021, 21.02], [-2.625, 0.297, 20.986], [-7.869, -2.426, 21.047], [-5.234, 0.297, 21.044], [-2.623, 3.018, 21.071]]}, "structure_relaxed_in_r2scan": {"lattice_angstrom": [[0.0, 5.448, 0.0], [-7.864, -2.724, 0.0], [-2.622, 0.225, 37.746]], "species": ["Ir", "Ir", "Ir", "Ir", "Ir", "Ir", "Hf", "Ir", "Ir", "Hf", "Hf", "N", "N", "N", "N", "N", "Ga", "Ga", "Ga", "Ga", "Ga", "N", "N", "N", "N", "N", "Al", "Al", "Al", "Al", "Al", "N", "N", "N", "N", "N", "Ga", "Ga", "Ga", "Ga", "Ga", "N", "N", "N", "N", "N", "Al", "Al", "Al", "Al", "Al", "N", "N", "N", "N", "N", "Ga", "Ga", "Ga", "Ga", "Ga", "N", "N", "N", "N", "N", "Al", "Al", "Al", "Al", "Al", "N", "N", "N", "N", "N", "Ga", "Ga", "Ga", "Ga", "Ga", "Al", "N", "N", "N", "N", "N", "Al", "Al", "Al", "Al", "N", "N", "N", "N", "Ga", "Ga", "Ga", "Ga", "Hf", "Ir", "Ir", "Ir", "Hf", "Hf", "Ir", "Ir", "Ir", "Ir", "Ir", "Ir", "Hf", "Hf", "Hf", "Ir", "Ir", "Ir", "Ir", "Ir", "Ir", "Ir", "Ir", "Ir", "Hf", "Hf", "Hf", "Ir", "Ir", "Ir"], "cartesian_positions_angstrom": [[-3.933, -1.33, -14.653], [-3.932, 1.393, -14.654], [-6.574, 1.411, -14.6], [-1.287, 4.122, -14.608], [-1.293, 1.377, -14.599], [-6.581, -1.338, -14.598], [-7.87, -2.706, -12.639], [-5.074, 2.752, -12.557], [-2.793, 0.032, -12.551], [-2.373, 2.764, -12.595], [-5.492, 0.031, -12.596], [-1.599, 2.722, -10.56], [-6.265, -0.004, -10.559], [-4.716, 2.722, -10.48], [-3.149, -0.003, -10.477], [-0.0, -0.004, -10.49], [-0.0, 1.835, -9.908], [-1.573, 4.531, -9.866], [-6.291, 1.806, -9.868], [-4.715, -0.928, -9.818], [-3.151, 1.797, -9.819], [-0.0, 1.824, -7.919], [-1.574, 4.536, -7.886], [-6.289, 1.812, -7.887], [-4.718, -0.909, -7.866], [-3.145, 1.815, -7.867], [0.0, 0.005, -7.338], [-6.298, 0.001, -7.318], [-1.566, 2.725, -7.318], [-3.14, -0.005, -7.305], [-4.723, 2.719, -7.305], [-6.294, -0.001, -5.421], [-3.144, -0.001, -5.413], [-4.719, 2.722, -5.413], [0.0, 0.003, -5.432], [-1.57, 2.723, -5.421], [-7.864, -0.91, -4.762], [-4.72, -0.908, -4.762], [-6.295, 1.816, -4.764], [-1.568, 4.54, -4.765], [-3.144, 1.816, -4.761], [-7.864, -0.908, -2.798], [-4.718, -0.908, -2.798], [-6.291, 1.816, -2.798], [-1.573, 4.54, -2.798], [-3.145, 1.816, -2.798], [-6.291, 0.0, -2.226], [-3.145, 0.0, -2.226], [-4.718, 2.724, -2.226], [0.0, 0.0, -2.226], [-1.573, 2.724, -2.226], [-6.291, 0.0, -0.334], [-3.145, 0.0, -0.334], [-4.718, 2.724, -0.334], [0.0, 0.0, -0.334], [-1.573, 2.724, -0.334], [-7.864, -0.908, 0.334], [-4.718, -0.908, 0.334], [-6.291, 1.816, 0.334], [-1.573, 4.54, 0.334], [-3.145, 1.816, 0.334], [-7.864, -0.908, 2.3], [-4.718, -0.908, 2.3], [-6.291, 1.816, 2.3], [-1.573, 4.54, 2.3], [-3.145, 1.816, 2.3], [-6.291, 0.0, 2.872], [-3.145, 0.0, 2.872], [-4.718, 2.724, 2.872], [0.0, 0.0, 2.872], [-1.573, 2.724, 2.872], [-6.274, 0.004, 4.764], [-3.157, 0.013, 4.772], [-4.707, 2.737, 4.772], [-0.0, -0.006, 4.79], [-1.59, 2.728, 4.764], [-7.864, -0.878, 5.371], [-4.711, -0.905, 5.47], [-6.256, 1.813, 5.409], [-1.608, 4.537, 5.409], [-3.154, 1.819, 5.47], [-7.864, 2.74, 7.621], [0.0, 1.823, 7.322], [-4.713, -0.886, 7.428], [-3.152, 1.838, 7.428], [-1.581, 4.551, 7.403], [-6.283, 1.827, 7.404], [-6.318, -0.009, 7.999], [-1.546, 2.715, 7.997], [-3.146, 0.033, 8.062], [-4.718, 2.758, 8.062], [-6.432, -0.052, 9.816], [-1.432, 2.67, 9.813], [-3.114, 0.053, 9.948], [-4.752, 2.778, 9.949], [-3.072, 1.967, 10.654], [-4.792, -0.754, 10.656], [-6.198, 1.667, 10.717], [-1.673, 4.386, 10.721], [-7.866, -0.607, 11.418], [-7.862, 2.228, 12.46], [-2.378, 2.986, 12.913], [-5.475, 0.264, 12.924], [-2.704, 0.283, 12.951], [-5.154, 3.009, 12.946], [-3.947, -1.076, 14.887], [-3.924, 1.649, 14.889], [-6.626, -1.127, 14.897], [-1.271, 4.316, 14.916], [-6.606, 1.602, 14.91], [-1.246, 1.586, 14.9], [-7.866, 0.255, 17.014], [-5.26, 2.989, 16.943], [-2.609, 0.26, 16.945], [-7.864, -2.475, 17.001], [-5.253, 0.264, 16.942], [-2.619, 2.985, 16.939], [-6.554, 1.617, 19.029], [-3.934, -1.105, 18.99], [-1.32, 1.629, 19.027], [-1.316, 4.342, 19.025], [-6.552, -1.106, 19.032], [-3.934, 1.623, 18.994], [-7.865, 0.261, 21.075], [-5.242, 2.976, 21.063], [-2.629, 0.254, 21.015], [-7.861, -2.462, 21.076], [-5.246, 0.25, 21.069], [-2.624, 2.977, 21.105]]}}], "notes_on_the_results": {"notes": ["the search could add or remove atoms at the chemical potentials given, as if from a reservoir, and the interface energy includes what that gained; had the two crystals been their only source, with pure elements left over or the alloy's proportions shifted, the same cells would give 2.66 J/m², or less if those elements reacted in turn"]}, "run_times": ["structure search with the learned potential PET-MAD, 2 runs (70 to 129 atoms): 488 to 772 s each on 16 vCPUs (AMD EPYC).", "r²SCAN relaxation in our DFT code, 2 runs (70 to 129 atoms): 164 to 912 s each on 16 vCPUs (Intel Xeon).", "r²SCAN single point in our DFT code (70 atoms): 342 s on 16 vCPUs (Intel Xeon).", "r²SCAN single point in our DFT code (129 atoms): 240 s on 16 vCPUs (Intel Xeon)."]}